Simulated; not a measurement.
{"formula": "NaMn3Cl8", "space_group": "C2/m", "property": "magnetic ground state among collinear orders", "method": {"name": "r²SCAN+U+rVV10 (U = 1.7 eV on Mn)", "program": "dft", "known_error": "On oxides and halides with a U in our tests, it told rightly whether a magnet has a net moment or is an antiferromagnet in 158 of 184, missed measured ordered moments by 0.3 μB on average, and gave an order to 10 of 11 that really have none. Its competing phases and elements may have used any of our builds. Put on one zero, their energies agreed within 0.13 meV per atom in nine of ten, but about one magnetic run in fifty ended in another state."}, "notes": ["The moments are spins alone, and a site's is that within a sphere whose radius is about 0.4 of its atom's shortest bond.", "A label such as Mn1 counts that element's sites, in the structure's order.", "The polarisation is averaged over about 0.1 eV."], "caution": "Some of these results are doubtful; see the notes after them.", "values": {"magnetic_order": "ferromagnetic", "kind_of_order_is_decided_in_this_method": false, "net_moment_μB_per_formula_unit": 14.0, "magnetisation_T": 0.59, "site_moments_μB": {"Mn1": 3.87, "Mn2": 4.45, "Cl1": 0.05, "Cl2": 0.08}, "spin_polarisation_at_fermi_level_percent": 100, "whole_band_gap_of_the_insulating_spin_eV": 3.91, "list_of_orders": [{"order": "parallel spins", "energy_meV_per_magnetic_atom": 0}, {"order": "spins opposed in none of the Mn2–Mn2 pairs at 3.71 Å, none of the Mn1–Mn2 pairs at 3.73 Å, all at 6.11 Å and all of the Mn2–Mn2 pairs at 6.21 Å", "energy_meV_per_magnetic_atom": 2.1}, {"order": "spins opposed in none of the Mn2–Mn2 pairs at 3.71 Å, half of the Mn1–Mn2 pairs at 3.73 Å, half at 6.11 Å and all of the Mn2–Mn2 pairs at 6.21 Å", "energy_meV_per_magnetic_atom": 2.8}, {"order": "spins opposed in all of the Mn2–Mn2 pairs at 3.71 Å, half of the Mn1–Mn2 pairs at 3.73 Å, half at 6.11 Å and all of the Mn2–Mn2 pairs at 6.21 Å", "energy_meV_per_magnetic_atom": 4.0}]}, "structure": {"cell": {"a": 12.965, "b": 7.423, "c": 7.091, "beta": 125.74}, "sites": [["Na", "2a", 0, 0, 0], ["Mn", "2b", 0, 0.5, 0], ["Mn", "4e", 0.25, 0.25, 0], ["Cl", "4i", 0.2515, 0, 0.2338], ["Cl", "4i", 0.2468, 0, 0.7475], ["Cl", "8j", 0.0034, 0.2819, 0.7667]], "relaxed_in": "r²SCAN+U+rVV10 (U = 1.7 eV on Mn)", "starting_structure": "a calculated one from the Alexandria database"}, "ground_state": {"method": "r²SCAN+U+rVV10", "program": "dft", "energy_above_hull_meV_per_atom": 20}, "notes_on_the_results": {"notes": ["By their coarse meshes of k-points, the list's energies can be several meV off.", "The magnetic order is undecided, since the lowest states are too close to rank with confidence. One of them has opposed spins and no net moment, and the values are for another.", "This is the lowest state found from 15 collinear starts. The list's distances and energies, per Mn, are from rougher runs with fewer k-points, on the structure relaxed from parallel spins. With the two compared states relaxed and with the full k-points, the best other state lies 0.8 meV per Mn higher. The list leaves out further states, from +3.2 up.", "The electrons with a U may settle in several states, and this is the lowest that a search found in this cell.", "It is a half-metal, with its gap in the minority spin.", "The crystal comes out as a metal with its U, which suits insulators: a U favours moments, and an order of charges or orbitals that would open a gap can be missed."]}}